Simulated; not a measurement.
{"material": "amorphous Ti₀.₆Zr₀.₄O₂ on GaN", "family": "amorphous insulators on GaN and silicon carbide", "design": {"channel": "GaN", "host": "Ti", "guest": "Zr", "share": 0.4, "nitrogen": 0}, "what": "band alignment of amorphous Ti₀.₆Zr₀.₄O₂ on GaN(0001)", "method": "The line-up is the mean of 10 stacks in r²SCAN, and the insulator's edges are the median of 6 vibrating cells in dielectric-dependent PBE0. All were quenched with the learned potential PET-MAD. The channel's edges are HSE06's, with spin–orbit coupling. The code is our DFT code, but for the channel's lattice and spin–orbit shift and the permittivity, which are VASP's. The interfaces are abrupt, with no interlayer. A stack has a gap if r²SCAN gives it over 0.3 eV at its one k-point. The others are averaged in, and the barriers are unsound if they are the majority. The optical permittivity is from r²SCAN in VASP.", "check_against_measurements": {"summary": "Barriers for holes were compared with 18 photoemission values from three groups, mostly of simple oxides on GaN. A change of insulator within one group's values was 0.63 eV off, against 1.03 eV for predicting no change, but among the metal oxides alone it was hardly better than predicting no change. Barriers for electrons failed the same check (1.6 eV off, no better than no change), and oxynitrides, the interface's own dipole and the other properties are unchecked.", "properties": {"barrier for holes": {"bar": "missed, with an error in a change of 0.63 eV, where 0.5 was allowed and predicting no change gives 1.03", "least_change_taken_as_resolved": "0.65 eV"}}, "failed": {"barrier for electrons": "an error in a change of 1.63 eV, against a bar of 0.50 and 1.60 for predicting no change"}}, "known_limit": "Against 12 measured cases on GaN and SiC, ten of this method's conduction edges were within about 0.8 eV, as often high as low. MgO's was about 3 eV too low, and that of an oxide of Al and Ti 1.5 eV too high. So a change in the barrier for electrons between insulators was no better than predicting none.", "caveats": ["By our own rule, a cell is partly crystallised if its cations' strongest Bragg peak is over half a perfect crystal's. Glassy ones have 0.15 to 0.4 of it, and some lie between.", "The hybrid's gaps of these glasses can miss those of real films by about 2 eV either way. Silica's is 9.9 eV against a measured 8.9 (Afanas'ev and Stesmans, 2000), and MgO's barriers on GaN are 2.3 eV for holes and 0.1 for electrons, against a measured 1.2 and 2.8 (Supardan and colleagues, 2019)."], "against_photoemission": "This very pair wasn't compared. In the check's TiO₂ on GaN, the insulator's conduction edge over the channel's valence edge is 0.53 eV above one group's measured value, and the barrier for holes is 0.34 eV above one group's measured value. This design may miss by another amount.", "percent_of_stacks_with_a_gap": 100.0, "channel_gap_ev": 3.154, "values": {"electron_barrier_ev": 0.76, "hole_barrier_ev": 1.054, "insulator_gap_ev": 4.969, "density_g_cm3": 4.085, "optical_permittivity": 4.584}, "standard_errors_of_sampling": {"electron_barrier_ev": 0.094, "hole_barrier_ev": 0.089, "insulator_gap_ev": 0.074, "density_g_cm3": 0.056, "optical_permittivity": 0.062}, "partly_crystallised_but_counted_with_the_rest": {"stacks": "0 of 10", "cells_of_the_glass": "0 of 6"}, "definitions": "The barrier for holes is the channel's valence edge less the insulator's, and that for electrons is the insulator's conduction edge less the channel's. By our own rule, the glass's valence edge passes over one filled level for every 20 anions, which in oxides usually puts it 0.2 to 0.7 eV under the highest, and with nitrogen can put it further. Its conduction edge passes over up to as many empty levels that are spread over fewer than ten atoms.", "run_times": ["r²SCAN and HSE06 on the channel's crystal in our DFT code (4 atoms): 11 s on 16 vCPUs (Intel Xeon).", "melt, quench and vibrations of the glass with PET-MAD, 6 runs (105 atoms): 2,243 to 2,755 s each on 4 vCPUs (AMD EPYC).", "r²SCAN relaxation of the glass in our DFT code, 6 runs (105 atoms): 144 to 437 s each on 16 vCPUs (AMD EPYC, Intel Xeon).", "levels of the glass in our DFT code, once with HSE06 and twice with dielectric-dependent PBE0, 6 runs (105 atoms): 324 to 544 s each on 16 vCPUs (AMD EPYC, Intel Xeon).", "melt and quench of the insulator on the channel with PET-MAD, 10 runs (282 atoms): 797 to 4,370 s each on 16 vCPUs (AMD EPYC, Intel Xeon).", "r²SCAN relaxation of the stack in our DFT code, 10 runs (372 atoms): 378 to 1,005 s each on 16 vCPUs (AMD EPYC, Intel Xeon)."]}